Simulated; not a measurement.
{"formula": "SrMoO4", "space_group": "I4_1/a", "property": "core-level shift in X-ray photoemission", "of": {"line": "O 1s", "reference": "IrO₂, in space group 136"}, "method": {"name": "r²SCAN without spin–orbit coupling, with a core electron taken out of one atom in a supercell of 96 atoms, and the valence electrons relaxed (ΔSCF). Our own script subtracts the reference crystal's result", "program": "VASP 6.6.1, with our DFT code and pydefect 0.10.1 for a charged supercell's images", "known_error": "In our tests on 16 lines of oxides with a gap, 11 shifts were 0.4 to 1.5 eV above the measured ones, by 1.1 on average, and the others, which were Ti's and those of the narrow-gap Bi₂O₂Se, were up to 0.8 below them."}, "notes": ["The hole leaves the supercell charged. The screening part includes a correction of +0.53 eV for its periodic images, with the electrons' permittivity of 3.5 that our DFT code gives in r²SCAN.", "Counted from the valence band's top, as the known error's measurements of such crystals are too, a shift tells as much of that top as of the atom's charge. Counted from the Fermi level, as most spectra are, the line would lie higher by up to that top's real distance from the conduction band. The top is r²SCAN's, whose error differs between kinds of state, so a small shift between two crystals with unlike tops may be the functional's.", "A positive shift is a higher binding energy than the reference's. The initial-state part is from the level's depth in the ground state, and the screening part is positive where the hole is screened less well than in the reference. Satellites, vibrations and surfaces are left out.", "The level's depth is from the crystal's own cell, and the screening part from two runs of the supercell with the same settings, with the hole and without. There the hole's atom is a species of its own, and the others may have softer PAW files.", "The reference was calculated at its measured structure.", "The remaining notes are on the crystal's structure and ground state.", "In a wide-gap oxide of Ti, V, Nb, Ta, Mo or W, the gap in r²SCAN is typically 0 to 15% below the measured edge of absorption, by our tests."], "caution": "The crystal's structure or ground state is in some doubt; see the notes after the results.", "structure": {"origin_choice": 2, "cell": {"a": 5.411, "c": 11.984}, "sites": [["Sr", "4a", 0, 0.25, 0.125], ["Mo", "4b", 0, 0.25, 0.625], ["O", "16f", 0.1379, 0.0137, 0.7065]], "relaxed_in": "r²SCAN", "starting_structure": "a measured one from the Crystallography Open Database"}, "values": {"binding_energy_from_the_valence_band_top_eV": 527.96, "binding_energy_shift_eV": -2.04, "initial_state_part_eV": -3.54, "screening_part_eV": 1.5, "counted_from": "the valence band's top", "reference_counted_from": "the Fermi level"}, "ground_state": {"method": "r²SCAN", "program": "our DFT code", "energy_above_hull_meV_per_atom": 0, "magnetic_order": "none"}, "notes_on_the_results": {"notes": ["The remaining notes are on the crystal's structure and ground state.", "Learned potentials relaxed some other structures of this formula and put them higher, and DFT didn't calculate them, so one may still be lower."]}, "run_times": {"this_property": ["Our DFT code, r²SCAN DFPT permittivity and Born charges with their ground state (12 atoms, 75 k-points, 75-point k-mesh for the density and further k-points of its own for the field's response): 7 s on 16 vCPUs (AMD EPYC).", "pydefect, image-charge correction: 1 s on 4 vCPUs (AMD EPYC).", "Its runs, timed or not, include those on its reference."]}}